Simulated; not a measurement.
{"formula": "CuMnO2", "space_group": "C2/m", "property": "surface energy and band edges", "of": {"face": "(1 1 -1)", "termination": "O, with CuMn at 0.55 Å beneath it as cut"}, "method": {"name": "r²SCAN+U (U = 1.7 eV on Mn) on a slab", "program": "dft"}, "notes": ["The cut breaks 10.6 Mn–O (1.95 Å) bonds per nm², besides 5.3 Cu–Cu (2.89 Å) contacts, for the two new faces together.", "In the slab, the orbitals that have a U started from the crystal's own filling. The free atoms were slightly shaken. The outer ions' other fillings weren't searched, and one may lie lower.", "The slab is bare and stoichiometric. A learned potential (PET-OMat) chose its cut and starting positions, from which r²SCAN+U relaxed it.", "The remaining notes are on the crystal's structure and ground state.", "In our tests on oxides, the gap in r²SCAN with a U missed measured ones by 0.5 eV on average, and was about as often too wide as too narrow.", "r²SCAN+U can choose the wrong magnetic order, or give one to a crystal that really has none."], "caution": "Some of these results are doubtful; see the notes after them.", "values": {"surface_energy_J_per_m2": null, "ionisation_energy_eV": null, "electron_affinity_eV": null}, "structure": {"cell": {"a": 5.617, "b": 2.895, "c": 5.87, "beta": 103.99}, "sites": [["Cu", "2a", 0, 0, 0], ["Mn", "2d", 0, 0.5, 0.5], ["O", "4i", 0.0937, 0, 0.3197]], "relaxed_in": "r²SCAN+U (U = 1.7 eV on Mn)", "starting_structure": "a calculated one from the Materials Project", "slab": {"atoms": 40, "thickness_A": 12.2, "surface_cell": {"a": 6.04, "b": 6.31, "gamma": 84.4}}}, "ground_state": {"method": "r²SCAN+U", "program": "dft", "energy_above_hull_meV_per_atom": 0, "magnetic_order": "antiferromagnetic"}, "notes_on_the_results": {"notes": ["The slab, or the cell that it's set against, may not have kept the crystal's state of spins and orbitals, since the slab has under a quarter of that cell's gap. So its figures are unreliable, and none is given as a value.", "The remaining notes are on the crystal's structure and ground state.", "In its magnetic order, a distortion strains the crystal by up to 0.3%, which is averaged out in the structure that is given."], "on_the_method": {"known_error": "None applies, since it gives no value."}}, "run_times": {"this_property": ["The learned potential PET-OMat, first guess at the structure, which DFT may not use (8 atoms): 7 s on 4 vCPUs (Intel Xeon).", "The learned potential PET-OMat, screening and relaxations of candidate slabs, 3 runs (at most 96 atoms): from 50 s (1 face) to 4.0 min (15 faces) on 16 vCPUs (AMD EPYC), summing to 6.0 min.", "r²SCAN+U relaxation in a fixed cell, 9 runs (spin-polarised): from 24 s (8 atoms, 325 k-points, 5 steps) to 4.8 min (88 atoms, 10 k-points, cell with vacuum, 6 steps) on 16 vCPUs (AMD EPYC), summing to 16 min.", "r²SCAN+U single point, 11 runs (spin-polarised): from 13 s (8 atoms, 325 k-points) to 3.9 min (88 atoms, 18 k-points, cell with vacuum) on 16 vCPUs (AMD EPYC), summing to 13 min.", "r²SCAN+U single point with band energies, 3 runs (spin-polarised): from 11 s (8 atoms, 225 k-points, bands at 1 k-point) to 6.4 min (88 atoms, 18 k-points, bands at 22 k-points, cell with vacuum) on 16 vCPUs (AMD EPYC), summing to 9.1 min.", "r²SCAN+U single point with band energies (8 atoms, 72 k-points, bands at 1 k-point, spin-polarised): 10 s on 4 vCPUs (AMD EPYC).", "HSE06 single point with band energies (8 atoms, 72 k-points, bands at 5 k-points, spin-polarised): 21 s on 16 vCPUs (AMD EPYC).", "HSE06 single point (32 atoms, 9 k-points, spin-polarised, cell with vacuum): 35 min on 16 vCPUs (AMD EPYC).", "HSE06 single point (56 atoms, 8 k-points, spin-polarised, cell with vacuum): 77 min on 32 vCPUs (AMD EPYC).", "Together these used 62 vCPU-hours.", "These runs were for 3 cuts of its faces together."]}}